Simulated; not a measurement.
{"material": "amorphous SiO₂/largely crystalline HfO₂ with an oxide layer of 50% Ra and 50% Th", "family": "dipole layers between amorphous silica and largely crystalline hafnia", "design": {"dopant": "Ra", "codopant": "Th", "share": 50}, "added_cations_1e14_per_cm2": {"Ra": 3.63, "Th": 3.63}, "method": "Learned potentials made this structure. NEP89 quenched the two films, and PET-MAD relaxed them, and then, with every mass set to 25 u, melted the middle of the stack at 5000 K, held it at 3200 K for 4.5 ps, cooled it to 1400 K in 9 ps and then to 100 K, and relaxed it. r²SCAN at 500 eV (PAW, Γ point, dipole correction) then relaxed it for up to 12 steps, towards 0.12 eV/Å. Atoms tagged 0 stayed where the potentials put them, and those tagged 2 moved as one body. The undoped stacks' and crystalline oxides' values were calculated beforehand in the DFT code, with the same PAW files. A threshold shift is the vacuum step of a blank, which is the same stack with a layer of HfO₂, less this stack's.", "check_against_measurements": "This method missed its check: for six elements, differences between mean shifts were 0.32 V off, where 0.25 was allowed and predicting no change gives 0.44. That supports a large change's direction, and not its size. The other quantities are unchecked. No measured shift was compared for Ra. No measured shift was compared for Th.", "limits": "There is no silicon channel, gate metal or fixed charge, and the layer was put at the interface by hand. The potentials have no explicit long-range electrostatics. PET-MAD's energies favour large dipoles more than r²SCAN's do, so it probably exaggerates differences between layers. The slab's free faces can set its gap. The melt's height is fixed by an assumed volume for each oxide, which the added thickness mostly repeats.", "note": "This is one small glass. Its step scatters from glass to glass by 0.6 to 1.2 V, depending on the layer, so only the mean of many is a prediction. A state's shares are as the DFT code divides it among the atoms, and another division would give other shares.", "zero_of_the_shifts": "The blank only adds HfO₂ to HfO₂, which should shift nothing, yet its vacuum step lies 0.26 ± 0.05 V from that of the stack with no layer, for an unknown cause. So the zero of these shifts is unsure by about that much, and those from the blank were mostly more negative than the measured ones.", "threshold_shift_of_all_cells_V": {"mean": -0.759, "standard_error": 0.076, "cells": 128, "mean_from_the_stack_with_no_layer": -0.494}, "r2SCAN": {"vacuum_step_hafnia_less_silica_eV": -1.109, "slab_gap_eV": 3.248, "highest_filled_state_shares": {"Si": 0.0, "O": 0.86, "Hf": 0.01, "Th": 0.11, "Ra": 0.01}, "lowest_empty_state_shares": {"Si": 0.0, "O": 0.4, "Hf": 0.6, "Th": 0.0, "Ra": 0.0}, "threshold_shift_V": -0.492, "largest_force_left_eV_per_angstrom": 0.204, "dopants": {"Ra": {"effective_coordination_number": 6.28, "oxygen_bond_angstrom": 2.882, "share_of_its_oxygens_on_Si": 0.15, "share_of_its_oxygens_on_Hf": 0.7}, "Th": {"effective_coordination_number": 4.83, "oxygen_bond_angstrom": 2.263, "share_of_its_oxygens_on_Si": 0.35, "share_of_its_oxygens_on_Hf": 0.41}}, "Si_O_Si_bridges": 44, "oxygens_on_one_Si": 8, "O_O_bonds": 0}, "structure_from_the_learned_potentials": {"cell_angstrom": [10.5, 10.5, 30.0], "elements": "Si Si Si Si O Si O O O O O O O O Si O Si O O O O Si Si O Si O Si Si O Si O Si O O Si O O Si Si O Si O O O Si O Si O O O O O O O O Si O O O Si O O O O O O Si O O O Si O O O O Hf Hf Hf O O Hf O Hf O Hf O O Hf O O Hf Hf O O Hf Hf O O Hf Hf O O O O Hf O O Hf O Hf O O Hf O O O O O O O Hf O O O O Hf Hf O O O O O Hf Hf O O O O O O O O Hf Hf O O O O Th O Ra O O Ra Ra Ra O Th O Th O O Th O", "tags": "10110101010010101001100110010000001010010001110011011111001011010101111012222222211112211112212111111122111221212121221211121121221112221212222211111111111111111111", "positions_angstrom": [[5.611, 1.23, 11.051], [0.029, 0.477, 6.256], [5.92, 2.109, 13.695], [2.071, 2.246, 9.951], [0.359, 4.674, 5.617], [9.661, 2.811, 10.96], [9.82, 3.483, 7.639], [9.782, 3.983, 12.091], [0.684, 6.24, 7.826], [6.018, 3.223, 18.92], [0.181, 1.954, 5.604], [3.672, 9.9, 7.908], [9.857, 7.632, 10.038], [10.15, 7.222, 5.628], [4.63, 3.728, 9.558], [7.643, 7.976, 5.706], [10.26, 6.288, 9.18], [6.54, 6.491, 7.504], [8.519, 3.264, 5.336], [7.029, 0.642, 11.515], [1.519, 9.554, 12.326], [5.299, 6.483, 8.516], [2.772, 0.63, 7.307], [2.672, 7.255, 13.244], [8.486, 0.053, 11.288], [7.267, 3.893, 7.558], [9.726, 9.904, 8.777], [2.861, 5.677, 13.541], [4.418, 3.445, 8.007], [9.18, 8.419, 6.132], [9.658, 9.838, 5.456], [4.358, 3.107, 6.437], [4.987, 6.878, 5.425], [2.139, 1.494, 8.535], [0.297, 5.304, 11.916], [1.559, 10.446, 6.464], [4.997, 0.006, 10.156], [0.732, 6.16, 6.196], [6.57, 6.749, 5.915], [5.124, 7.972, 9.21], [3.713, 6.039, 6.088], [9.44, 8.628, 7.751], [3.912, 6.239, 7.692], [5.626, 2.623, 10.211], [4.237, 9.332, 9.316], [4.882, 1.464, 12.49], [8.556, 4.02, 8.513], [9.779, 0.637, 7.7], [8.812, 1.054, 18.702], [10.008, 6.634, 12.438], [2.232, 6.563, 5.695], [0.581, 2.761, 10.204], [5.289, 5.257, 9.664], [9.472, 1.331, 11.64], [8.493, 3.166, 9.892], [9.065, 7.629, 11.501], [7.074, 5.351, 5.265], [8.817, 5.601, 8.836], [5.448, 7.681, 13.555], [9.993, 3.36, 6.027], [0.579, 5.448, 10.314], [2.321, 1.013, 10.978], [3.708, 4.437, 5.74], [0.586, 9.929, 9.666], [3.584, 1.677, 6.348], [2.766, 5.452, 15.126], [7.146, 3.866, 5.934], [3.146, 3.44, 10.184], [2.977, 9.004, 10.31], [8.471, 10.202, 9.711], [1.716, 9.971, 10.822], [5.812, 2.971, 5.703], [2.927, 5.971, 18.783], [0.662, 6.618, 24.682], [7.666, 6.617, 24.675], [4.165, 10.499, 23.204], [5.914, 2.663, 24.305], [7.665, 0.001, 23.206], [5.915, 4.134, 22.912], [9.417, 6.662, 22.719], [9.414, 2.663, 24.312], [0.549, 3.55, 15.218], [4.222, 0.871, 16.098], [7.91, 10.437, 21.07], [7.912, 0.699, 15.814], [5.916, 6.661, 22.719], [9.415, 4.134, 22.921], [4.391, 4.592, 19.316], [3.51, 10.33, 14.56], [4.134, 5.756, 21.085], [9.399, 1.435, 20.6], [7.665, 5.248, 23.202], [7.661, 3.811, 24.732], [2.68, 3.381, 18.973], [0.665, 5.25, 23.208], [5.834, 7.239, 20.649], [6.74, 3.328, 13.05], [4.057, 9.785, 17.277], [9.566, 8.429, 20.913], [2.424, 2.354, 20.625], [4.342, 3.089, 20.959], [5.719, 0.495, 19.689], [2.411, 1.414, 22.722], [2.414, 9.387, 22.921], [6.185, 3.344, 16.886], [0.456, 2.691, 20.53], [9.118, 8.824, 19.055], [0.663, 0.001, 23.208], [5.916, 1.411, 22.722], [4.082, 9.679, 19.253], [2.411, 6.665, 22.724], [0.215, 10.296, 21.056], [4.165, 5.249, 23.203], [7.45, 4.945, 17.063], [4.166, 6.616, 24.678], [4.124, 8.399, 20.916], [9.414, 9.385, 22.916], [4.166, 3.808, 24.73], [2.909, 0.664, 19.901], [5.916, 9.383, 22.915], [6.108, 2.158, 20.625], [7.813, 7.379, 20.932], [10.432, 5.094, 17.29], [0.664, 1.368, 24.683], [6.034, 5.851, 19.309], [7.443, 9.974, 18.83], [2.414, 2.663, 24.308], [7.945, 2.867, 20.881], [7.663, 9.059, 24.732], [0.662, 9.061, 24.733], [6.748, 0.779, 14.204], [2.338, 8.625, 19.078], [2.504, 7.124, 20.344], [2.413, 7.913, 24.309], [4.165, 9.058, 24.732], [0.665, 3.811, 24.735], [9.822, 0.412, 15.51], [7.665, 1.368, 24.682], [2.594, 1.868, 16.482], [4.164, 1.366, 24.677], [2.415, 4.135, 22.919], [9.414, 1.414, 22.725], [5.915, 7.911, 24.305], [9.414, 7.912, 24.305], [7.994, 2.724, 15.91], [5.049, 2.593, 15.0], [4.526, 4.465, 17.178], [4.232, 5.126, 12.903], [6.379, 5.632, 12.718], [1.593, 4.929, 12.765], [5.823, 7.223, 16.483], [0.496, 7.052, 20.649], [6.079, 1.288, 16.998], [1.137, 1.389, 13.936], [8.809, 5.106, 19.309], [0.722, 10.303, 17.758], [5.945, 8.544, 19.049], [3.884, 8.955, 12.915], [8.981, 9.2, 12.033], [9.151, 4.612, 15.5], [7.617, 6.992, 11.382], [7.572, 5.904, 14.486], [2.061, 4.25, 16.838], [7.499, 9.53, 16.881]]}, "structure_after_r2SCAN": {"cell_angstrom": [10.5, 10.5, 30.0], "elements": "Si Si Si Si O Si O O O O O O O O Si O Si O O O O Si Si O Si O Si Si O Si O Si O O Si O O Si Si O Si O O O Si O Si O O O O O O O O Si O O O Si O O O O O O Si O O O Si O O O O Hf Hf Hf O O Hf O Hf O Hf O O Hf O O Hf Hf O O Hf Hf O O Hf Hf O O O O Hf O O Hf O Hf O O Hf O O O O O O O Hf O O O O Hf Hf O O O O O Hf Hf O O O O O O O O Hf Hf O O O O Th O Ra O O Ra Ra Ra O Th O Th O O Th O", "tags": "10110101010010101001100110010000001010010001110011011111001011010101111012222222211112211112212111111122111221212121221211121121221112221212222211111111111111111111", "positions_angstrom": [[5.549, 1.221, 11.118], [0.029, 0.477, 6.256], [5.576, 1.77, 13.96], [2.038, 2.194, 9.984], [0.359, 4.674, 5.617], [9.638, 2.788, 10.958], [9.82, 3.483, 7.639], [9.679, 3.996, 12.039], [0.684, 6.24, 7.826], [5.206, 2.423, 19.156], [0.181, 1.954, 5.604], [3.672, 9.9, 7.908], [9.776, 7.626, 10.04], [10.15, 7.222, 5.628], [4.595, 3.713, 9.57], [7.643, 7.976, 5.706], [10.254, 6.291, 9.202], [6.54, 6.491, 7.504], [8.519, 3.264, 5.336], [6.984, 0.656, 11.557], [1.398, 9.323, 12.223], [5.299, 6.483, 8.516], [2.772, 0.63, 7.307], [2.576, 7.074, 13.815], [8.417, 0.037, 11.27], [7.267, 3.893, 7.558], [9.726, 9.904, 8.777], [2.631, 5.444, 13.884], [4.418, 3.445, 8.007], [9.18, 8.419, 6.132], [9.658, 9.838, 5.456], [4.358, 3.107, 6.437], [4.987, 6.878, 5.425], [2.139, 1.494, 8.535], [0.224, 5.295, 11.951], [1.559, 10.446, 6.464], [4.991, 0.063, 10.101], [0.732, 6.16, 6.196], [6.57, 6.749, 5.915], [5.146, 7.988, 9.179], [3.713, 6.039, 6.088], [9.44, 8.628, 7.751], [3.912, 6.239, 7.692], [5.588, 2.659, 10.321], [4.256, 9.347, 9.318], [4.753, 1.37, 12.519], [8.556, 4.02, 8.513], [9.779, 0.637, 7.7], [7.894, 0.159, 18.883], [9.982, 6.656, 12.444], [2.232, 6.563, 5.695], [0.552, 2.736, 10.197], [5.236, 5.255, 9.666], [9.423, 1.302, 11.633], [8.477, 3.126, 9.864], [8.97, 7.566, 11.509], [7.074, 5.351, 5.265], [8.817, 5.601, 8.836], [5.343, 7.469, 13.338], [9.993, 3.36, 6.027], [0.566, 5.465, 10.346], [2.246, 0.942, 10.999], [3.708, 4.437, 5.74], [0.604, 9.88, 9.606], [3.584, 1.677, 6.348], [2.268, 5.0, 15.382], [7.146, 3.866, 5.934], [3.116, 3.398, 10.188], [2.998, 8.98, 10.293], [8.454, 10.222, 9.688], [1.696, 9.9, 10.796], [5.812, 2.971, 5.703], [2.034, 5.109, 18.971], [-0.275, 5.735, 24.862], [6.728, 5.735, 24.855], [3.228, 9.616, 23.384], [4.977, 1.781, 24.485], [6.727, -0.882, 23.386], [4.977, 3.251, 23.092], [8.479, 5.78, 22.899], [8.476, 1.78, 24.492], [-0.126, 3.04, 15.134], [3.422, 0.294, 16.32], [6.952, 9.614, 21.275], [7.181, -0.024, 16.096], [4.978, 5.779, 22.899], [8.478, 3.252, 23.101], [3.489, 3.709, 19.516], [3.094, 10.005, 14.575], [3.205, 4.89, 21.274], [8.468, 0.583, 20.776], [6.728, 4.366, 23.382], [6.723, 2.928, 24.912], [1.749, 2.548, 19.147], [-0.272, 4.368, 23.388], [4.912, 6.399, 20.803], [6.564, 3.03, 13.674], [3.002, 9.208, 17.422], [8.652, 7.548, 21.086], [1.5, 1.505, 20.772], [3.434, 2.197, 21.133], [4.808, -0.355, 19.81], [1.474, 0.532, 22.902], [1.476, 8.504, 23.101], [5.425, 2.636, 17.124], [-0.475, 1.836, 20.767], [8.197, 7.924, 19.24], [-0.275, -0.882, 23.388], [4.979, 0.528, 22.902], [3.165, 8.845, 19.382], [1.473, 5.782, 22.904], [-0.728, 9.405, 21.237], [3.227, 4.367, 23.383], [6.542, 4.313, 17.042], [3.229, 5.733, 24.858], [3.209, 7.573, 21.09], [8.476, 8.503, 23.096], [3.228, 2.926, 24.91], [1.974, -0.209, 20.096], [4.978, 8.5, 23.095], [5.219, 1.275, 20.796], [6.868, 6.556, 21.134], [9.618, 4.26, 17.4], [-0.273, 0.486, 24.863], [5.12, 5.006, 19.498], [6.538, 9.086, 18.967], [1.477, 1.78, 24.488], [7.043, 2.008, 21.094], [6.726, 8.177, 24.912], [-0.276, 8.178, 24.913], [6.312, 0.349, 14.33], [1.475, 7.724, 19.211], [1.6, 6.263, 20.51], [1.476, 7.031, 24.489], [3.228, 8.175, 24.912], [-0.273, 2.928, 24.915], [9.05, -0.374, 15.784], [6.727, 0.485, 24.862], [1.766, 1.297, 16.524], [3.226, 0.484, 24.857], [1.477, 3.253, 23.099], [8.476, 0.531, 22.905], [4.978, 7.029, 24.485], [8.476, 7.029, 24.485], [7.352, 1.953, 16.455], [4.535, 2.086, 15.183], [3.668, 3.602, 17.419], [4.101, 4.951, 13.401], [6.226, 5.49, 12.843], [1.517, 4.908, 12.784], [4.889, 6.378, 16.629], [-0.415, 6.169, 20.83], [5.247, 0.559, 17.16], [0.372, 0.601, 14.201], [7.932, 4.276, 19.439], [-0.141, 9.386, 17.978], [4.983, 7.68, 19.15], [3.666, 8.702, 12.986], [8.855, 9.162, 12.01], [8.338, 3.828, 15.589], [7.568, 6.833, 11.437], [7.366, 5.637, 14.572], [1.261, 3.6, 16.898], [6.591, 8.762, 17.034]]}, "run_times": ["melt and quench of 2 cells with the learned potential PET-MAD, 64 runs (164 atoms): 2,146 to 8,077 s each on 4 vCPUs (AMD EPYC, Intel Xeon).", "r²SCAN relaxation, 128 runs (164 atoms): 296 to 2,464 s each on 16 vCPUs (AMD EPYC, Intel Xeon).", "HSE06 single point, 4 runs (164 atoms): 992 to 1,272 s each on 16 vCPUs (Intel Xeon)."]}